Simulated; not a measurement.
{"property": "core-level binding energies and their shifts (XPS)", "surface": "bare Ir(111)", "species": "ZrCp(NMe2)3 ((cyclopentadienyl)tris(dimethylamido)zirconium), adsorbed whole. 3 of its N are each bonded to 1 Ir of the surface.", "structure_from": "r²SCAN+rVV10 in our DFT code relaxed it, after a search with a learned potential. It's the lowest structure found in which the adsorbate stays whole, but the search also met a lower product of a reaction. In that functional it lies at -3.48 eV from the clean slab and the free adsorbate.", "series": ["Core levels after adsorption of compounds of Zr on bare Ir(111), changing the ligands", "Core levels after adsorption of ZrCp(NMe2)3 on the close-packed faces of bare metals, changing the metal"], "slab": "The slab was cut from the bulk crystal, with 4 atomic layers. The lowest 2 are held at the bulk's places. Here its cell has 64 Ir, Zr, 11 C, 23 H and 3 N in all, on 1.02 nm², which makes 0.98 of the added species per nm².", "definition": "A binding energy is the energy that takes one electron out of that atom's core shell, with the other electrons relaxed and the nuclei held, as in the main line of an X-ray photoelectron spectrum (XPS). It counts from the Fermi level. For a shift from a gas, the clean face's work function is added. A shift is this line less the other, so that a positive one is a higher binding energy. Its initial-state part is the change in the depth of the shell's Kohn–Sham level without a hole, and its final-state part is the rest, which is negative where the hole is better screened. Satellites, multiplets and vibrations are left out.", "method": "Plane-wave PAW DFT in VASP 6.6.1, in r²SCAN, RPBE and PBEsol, all on that one structure, with a cutoff of 450 eV, real-space projectors, Gaussian smearing of 0.15 eV, a shifted 3×3 mesh, and the Coulomb kernel cut off across the vacuum. The PAW files are Ir, Zr_sv, C, H and N_GW. Each energy is the difference of two self-consistent total energies, with and without the hole (ΔSCF). The hole is spherical and has no spin, and the rest of the core is frozen. The runs have no spin. The electron goes to the Fermi level. Our own classical correction, for a charge and its mirror image with the calculated dipole, takes out the repulsion of the hole's periodic images. Charges are Bader's, from critic2, and count the hole's own. They're only a rough guide to a shift, since a hole makes its atom's basin swell, and the border between two atoms of one element moves easily. So a species' gain of Bader electrons overstates what the hole draws from the slab, most of all where its atom is bonded to the surface. A bond here is a distance within about 0.4 Å of the sum of two covalent radii.", "scale": "The calculation gives only differences, so each functional is made to match one measured line of each element, which no shift depends on: Zr 3d5/2 at 178.8 eV from the Fermi level in zirconium (as given by the X-Ray Data Booklet); N 1s at 405.52 eV in NH3 gas (as given by Jana and Herbert, 2023); C 1s at 290.84 eV in CH4 gas (as given by Wang and Chong, 2025); Ir 4f7/2 at 60.8 eV from the Fermi level in iridium (as given by the X-Ray Data Booklet).", "known_errors": "Our lab check was on faces of metals, clean and with atoms or small molecules. r²SCAN missed 19 measured shifts of the substrate's own top atoms by 0.07 eV on average, or 20% of their mean size (RPBE by 0.06 eV and PBEsol by 0.06 eV), and by 0.1 at most, and had the right sign in 15 of the 15 of 0.2 eV or more. It missed 34 binding energies by 0.20 eV on average, or 0.05% (RPBE by 0.26 eV and PBEsol by 0.27 eV), and by 0.7 at most. In a change of those from one species or surface to another it missed by 0.29 eV, or 23% of the changes' mean size. That met our own marks. It had no case like this one, with such a species on this sort of substrate, so these values' errors may be larger. A transition metal's own line in a compound is less sure: r²SCAN missed 6 measured shifts of Ti, Cr, Fe and Co between gases by 0.45 eV on average, or 18% (HSE06 by 0.30 eV). The scale of Zr is set in a metallic crystal, and carries over to other materials less well. On such scales r²SCAN's binding energies of gases were off from measurements by -0.1 to +0.1 eV for Sn, -1.2 to -0.3 eV for Ti, -1.1 to -0.3 eV for Cr, +0.3 to +0.4 eV for Fe and +0.2 to +0.9 eV for Co (at most 0.3%), and no other element was tested. A distance between such a line and another element's has that error too, and shifts between like compounds should be surer. On the molecules by which we chose the PAW files, r²SCAN's shifts differed on average from those of all-electron PySCF, whose whole core relaxes, by 0.05 eV for Zr (2%; 4 molecules; 0.05 eV in the final-state part alone), 0.04 eV for N (1%; 8 molecules; 0.02 eV in the final-state part alone) and 0.05 eV for C (1%; 10 molecules; 0.03 eV in the final-state part alone). No all-electron calculation has tested the frozen core of Ir. In tests on Al, Cu or Ru, a line moved by 0.02 eV on average and 0.07 at most with the holes twice as far apart, at the same coverage (6 holes, in PBEsol); by 0.01 eV on average and 0.02 at most with a finer k-mesh (6 holes, in PBEsol); by 0.04 eV on average and 0.14 at most with a cutoff of 600 eV and exact projectors (6 holes, in r²SCAN). At the top of a tall species the holes' distance moved one by 0.11 eV. No thicker slab of a metal was tested. No shift of a surface species from a free molecule was checked against measurements, and such a one also has the error of the face's vacuum level. The lines are for this coverage, and include the field of the species in the other cells. In three PBEsol tests outside metals, a quarter of the coverage moved a line by 0.14 to 0.37 eV, or 14 to 27% of the species' change to the vacuum level. A line also depends on its structure: bonds 0.02 Å shorter moved one molecule's Hf 4f by 0.22 eV.", "substrate": {"about": "Its own lines are of a hole in a supercell of 64 atoms of the bulk crystal, at the slab's calculated lattice. The scales' crystals have lattices of their own, so even a pure metal's line can differ a little from the one that sets its scale.", "binding_energy_eV": {"Ir 4f7/2": {"r²SCAN": 60.81, "RPBE": 60.81, "PBEsol": 60.81}}, "clean_face's_work_function_eV": {"r²SCAN": 5.56, "RPBE": 5.35, "PBEsol": 5.64}, "work_function_with_the_species_in_r²SCAN_eV": 3.38}, "lines": [{"line": "Zr 3d5/2", "atom": "Zr1", "which_is": "Zr in ZrCp(NMe2)3, bonded to 3 N and 5 C", "atoms_like_it_with_itself": 1, "bond_lengths_ang": {"N": [2.19, 2.19, 2.19], "C": [2.65, 2.66, 2.67, 2.68, 2.71]}, "height_over_the_clean_face's_outermost_heavy_atom_ang": 2.8, "binding_energy_eV": {"r²SCAN": 180.66, "RPBE": 180.51, "PBEsol": 180.42}, "shifts": [{"from": "free ZrCp(NMe2)3's Zr bonded to 3 N and 5 C", "eV": {"r²SCAN": 0.77, "RPBE": 0.61, "PBEsol": 0.87}, "initial-state_part_in_r²SCAN_eV": 3.11, "final-state_part_in_r²SCAN_eV": -2.34}], "in_r²SCAN": {"bader_charge_without_and_with_the_hole_e": [2.17, 1.9], "species'_gain_of_bader_electrons_with_the_hole": 0.98, "correction_for_the_hole's_images_already_included_eV": -0.01}}, {"line": "N 1s", "atom": "N2", "which_is": "N in ZrCp(NMe2)3, bonded to 2 C and Zr, and to Ir of the surface", "atoms_like_it_with_itself": 3, "bond_lengths_ang": {"C": [1.46, 1.47], "Zr": [2.19], "surface Ir": [2.18]}, "height_over_the_clean_face's_outermost_heavy_atom_ang": 2.4, "binding_energy_eV": {"r²SCAN": 398.81, "RPBE": 398.84, "PBEsol": 398.98}, "shifts": [{"from": "free ZrCp(NMe2)3's N bonded to 2 C and Zr (the mean of 3 such atoms, at 402.79 eV in r²SCAN, which lie from 402.59 to 402.92)", "eV": {"r²SCAN": 1.58, "RPBE": 1.45, "PBEsol": 1.63}, "initial-state_part_in_r²SCAN_eV": 3.89, "final-state_part_in_r²SCAN_eV": -2.31}], "in_r²SCAN": {"bader_charge_without_and_with_the_hole_e": [-1.17, -1.17], "species'_gain_of_bader_electrons_with_the_hole": 0.68, "correction_for_the_hole's_images_already_included_eV": -0.01}}, {"line": "C 1s", "atom": "C3", "which_is": "C in ZrCp(NMe2)3, bonded to 3 H and N", "atoms_like_it_with_itself": 6, "bond_lengths_ang": {"H": [1.09, 1.1, 1.11], "N": [1.47]}, "height_over_the_clean_face's_outermost_heavy_atom_ang": 2.8, "binding_energy_eV": {"r²SCAN": 285.27, "RPBE": 285.23, "PBEsol": 285.19}, "shifts": [{"from": "free ZrCp(NMe2)3's C bonded to 3 H and N", "eV": {"r²SCAN": 0.02, "RPBE": -0.15, "PBEsol": 0.03}, "initial-state_part_in_r²SCAN_eV": 2.44, "final-state_part_in_r²SCAN_eV": -2.42}], "in_r²SCAN": {"bader_charge_without_and_with_the_hole_e": [0.29, -0.8], "species'_gain_of_bader_electrons_with_the_hole": 0.58, "correction_for_the_hole's_images_already_included_eV": -0.02}}, {"line": "C 1s", "atom": "C4", "which_is": "C in ZrCp(NMe2)3, bonded to H, 2 C and Zr", "atoms_like_it_with_itself": 5, "bond_lengths_ang": {"H": [1.08], "C": [1.4, 1.42], "Zr": [2.65]}, "height_over_the_clean_face's_outermost_heavy_atom_ang": 5.2, "doubt": "With a hole in every cell the work function is under 2 eV, so the species probably draws too many electrons. In one such test, putting the holes twice as far apart cut those by 30%, and the line by 0.11 eV. The hole draws much of an electron from the slab, although it lies over 4 Å above the surface. That state may be weak in a spectrum, whose main line would then lie higher.", "binding_energy_eV": {"r²SCAN": 285.0, "RPBE": 284.93, "PBEsol": 285.01}, "shifts": [{"from": "free ZrCp(NMe2)3's C bonded to H, 2 C and Zr", "eV": {"r²SCAN": 0.73, "RPBE": 0.55, "PBEsol": 0.75}, "initial-state_part_in_r²SCAN_eV": 2.24, "final-state_part_in_r²SCAN_eV": -1.51}], "in_r²SCAN": {"bader_charge_without_and_with_the_hole_e": [-0.19, -1.29], "species'_gain_of_bader_electrons_with_the_hole": 0.76, "range_of_the_like_atoms'_initial-state_shifts_from_this_one_eV": [-0.06, 0.02], "correction_for_the_hole's_images_already_included_eV": -0.11}}, {"line": "Ir 4f7/2", "atom": "Ir5", "which_is": "surface Ir bonded to 9 Ir, and to N of the species", "atoms_like_it_with_itself": 3, "bond_lengths_ang": {"Ir": "2.70 to 2.85", "species N": [2.18]}, "height_over_the_clean_face's_outermost_heavy_atom_ang": 0.3, "binding_energy_eV": {"r²SCAN": 60.62, "RPBE": 60.61, "PBEsol": 60.62}, "shifts": [{"from": "the substrate's own line", "eV": {"r²SCAN": -0.19, "RPBE": -0.2, "PBEsol": -0.19}, "initial-state_part_in_r²SCAN_eV": -0.3, "final-state_part_in_r²SCAN_eV": 0.11}], "in_r²SCAN": {"bader_charge_without_and_with_the_hole_e": [-0.02, -0.15], "correction_for_the_hole's_images_already_included_eV": 0.0}}], "agreement_of_the_functionals": {"shifts_whose_sign_they_agree_on": 4, "shifts_whose_sign_they_disagree_on": 0, "other_shifts_within_0.1_eV_of_zero_in_one_or_more": 1, "their_mean_span": "0.17 eV, or 26% of the shifts' mean size"}, "clean_face's_top_atoms'_binding_energies_in_r²SCAN_eV": ["Ir bonded to 9 Ir, 0.0 Å deep: 60.34", "Ir bonded to 12 Ir, 2.2 Å deep: 60.96"], "structure": {"about": "In Å, with z along the outward normal. The atoms with lines are numbered, and the rest of the species and the slab's nearest atoms follow.", "cell_ang": [[10.844, 0.0, 0.0], [-5.422, 9.391, 0.0], [0.0, 0.0, 22.0]], "atoms": ["Zr1 0.00 0.00 0.00", "N2 -1.88 -1.05 -0.38", "C3 3.11 -0.45 0.01", "C4 -1.10 -0.08 2.41", "Ir5 0.00 1.62 -2.51", "C -0.33 1.10 2.40", "C 1.04 0.73 2.36", "C 1.09 -0.68 2.39", "C -0.22 -1.18 2.39", "H -0.71 2.10 2.47", "H 1.88 1.40 2.36", "H 1.99 -1.26 2.44", "H -0.48 -2.23 2.43", "H -2.17 -0.12 2.49", "N 1.86 -1.08 -0.41", "C 1.93 -2.49 -0.01", "H 3.11 0.62 -0.20", "H 3.29 -0.61 1.08", "H 3.96 -0.89 -0.54", "H 1.00 -3.02 -0.23", "H 2.17 -2.58 1.06", "H 2.73 -3.01 -0.57", "C -1.22 2.93 -0.01", "N -0.03 2.15 -0.39", "C 1.13 2.92 0.07", "H -1.26 3.87 -0.60", "H -2.14 2.39 -0.21", "H -1.17 3.23 1.04", "H 1.18 3.88 -0.48", "H 1.03 3.15 1.13", "H 2.06 2.40 -0.12", "C -1.96 -2.45 0.07", "C -3.14 -0.42 0.01", "H -2.76 -2.98 -0.49", "H -2.22 -2.48 1.13", "H -1.04 -2.99 -0.11", "H -3.98 -0.85 -0.58", "H -3.36 -0.63 1.06", "H -3.14 0.65 -0.18", "Ir -1.41 -0.82 -2.50", "Ir 1.42 -0.82 -2.53", "Ir -1.36 3.93 -2.81", "Ir 6.75 -0.79 -2.81", "Ir -2.69 6.24 -2.81", "Ir 4.10 -0.79 -2.81", "Ir 2.70 6.24 -2.80", "Ir 1.37 3.93 -2.80", "Ir -5.42 6.22 -2.78", "Ir 2.74 1.58 -2.78", "Ir -2.75 1.58 -2.79", "Ir 0.00 0.00 -4.79", "Ir -1.34 2.32 -4.93", "Ir 1.34 2.32 -4.93", "Ir 0.00 6.26 -2.79", "Ir -4.08 3.91 -2.79", "Ir -5.42 1.58 -2.79"]}, "run_times": ["the ground state of a slab in VASP, in PBEsol and then RPBE and then r²SCAN (102 atoms): 4,843 s on 16 vCPUs (AMD EPYC).", "a core hole of a slab in VASP, in PBEsol and then RPBE and then r²SCAN, 5 runs (102 atoms): 1,525 to 3,663 s each on 16 vCPUs (AMD EPYC, Intel Xeon)."]}